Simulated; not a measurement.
{"material": "amorphous Si₅₄Ca₃₅La₁₁ oxynitride with 17% N", "family": "silicate glasses and oxynitrides", "design": {"base": "Si", "second": "La", "second_percent": 11, "third": "Ca", "third_percent": 35, "fourth": null, "fourth_percent": 0, "nitrogen": 17}, "nominal_atomic_percent": {"Ca": 14.17, "La": 4.45, "N": 10.12, "O": 49.4, "Si": 21.86}, "method": "One cell of this glass, which learned potentials quenched from the melt and DFT then relaxed. One cell's values scatter about the glass's. Springs kept the hot anions from pairing. So fast a quench leaves more disorder than a real glass has, and the composition may really crystallise or unmix. VASP then calculated the cells in r²SCAN+rVV10 at one k-point, without spin. A cell counts as relaxed if no force is over 0.15 eV/Å. A learned potential proposes how the ions follow a strain or a field, and directions in which it slides are pinned. That can leave one cell's modulus a fifth too high. The moduli are Voigt's averages, an upper bound. Neighbours are counted within 1.32 times the cation's usual distance to its three nearest anions, and their means are over the cations. The mean bond length averages each kind of bond's median. The formation energy is from the elements' crystals and molecules, whose runs had their own cutoff and k-meshes, with no correction. The electrons' responses are plain r²SCAN's. The spectrum is of independent electrons on a finer mesh, with the empty bands raised by HSE06's shift. Tauc's line is fitted where α is 30,000 to 200,000 per cm, and no gap is given where it ends well below the cells' lowest transitions. The index is at 633 nm, from ε∞ in a finite field, with that spectrum's dispersion.", "check_against_measurements": {"summary": "Against measurements on dense films and bulk glasses of oxides and oxynitrides, this method's mean error, and its root-mean-square error in a change, were: density 1% low and 5% (45 cases); Young's modulus 18% low and 21% (29 cases); index 1% high and 3% (34 cases); dielectric constant κ 3% low and 37% (76 cases); Tauc gap 13% low and 23% (31 cases, and 1 with no value). Over amorphous materials of all sorts, they were 1% high and 2% for 50 bond lengths, and 1% high and 13% for 53 coordination numbers. No formation energy or thermal conductivity was compared.", "properties": {"density": {"bar": "met", "least_change_taken_as_resolved": "12%"}, "Young's modulus": {"bar": "missed, with an error in a change of 21% (23% among films), against a bar of 11% and 64% for predicting no change", "least_change_taken_as_resolved": "26%"}, "refractive index": {"bar": "missed, with an error in a change of 4.1% among films, against a bar of 3.5% and 19% for predicting no change", "least_change_taken_as_resolved": "7%"}, "dielectric constant κ": {"bar": "missed, with an error in a change of 37% (45% among films), against a bar of 15% and 90% for predicting no change", "least_change_taken_as_resolved": "45%"}, "Tauc gap": {"bar": "missed, with an error in a change of 23%, against a bar of 9% and 39% for predicting no change", "least_change_taken_as_resolved": "26%"}, "mean bond length": {"bar": "missed, with an error in a change of 2.7% among films, against a bar of 2% and 22% for predicting no change", "least_change_taken_as_resolved": "4%"}, "mean coordination number": {"bar": "missed, with an error in a change of 13% (15% among films), against a bar of 10% and 69% for predicting no change", "least_change_taken_as_resolved": "17%"}}}, "atoms_in_the_cell": {"Ca": 14, "La": 4, "N": 10, "O": 49, "Si": 22}, "density_g_per_cm3": 3.368, "youngs_modulus_gpa": 94.151, "mean_coordination": 5.175, "mean_bond_length_angstrom": 2.111, "formation_energy_ev_per_atom": -2.909, "static_dielectric_constant": 10.726, "refractive_index": 1.768, "tauc_gap_ev": 5.263, "bulk_modulus_gpa": 75.786, "shear_modulus_gpa": 36.41, "electronic_dielectric_constant": 3.063, "hse06_gap_between_levels_at_gamma_ev": 4.307, "failures": [], "structure_from_the_learned_potential": {"cubic_cell_side_angstrom": 10.96, "positions_angstrom": {"Ca": [[2.208, 9.919, 2.32], [2.443, 3.793, 6.539], [7.285, 9.432, 9.932], [3.13, 4.442, 10.103], [6.422, 2.552, 1.052], [10.441, 4.826, 8.46], [6.054, 9.478, 6.782], [10.441, 7.33, 6.552], [10.301, 9.913, 8.649], [4.451, 6.314, 6.511], [8.273, 1.686, 7.027], [10.478, 1.157, 1.584], [4.175, 5.24, 2.807], [6.635, 4.632, 8.541]], "La": [[0.783, 7.468, 0.151], [8.865, 4.77, 2.105], [4.814, 1.434, 8.367], [0.934, 0.704, 5.384]], "N": [[2.876, 7.917, 9.711], [8.693, 6.32, 8.504], [0.612, 5.294, 3.416], [2.577, 9.676, 4.775], [5.021, 3.597, 7.216], [0.383, 8.087, 2.526], [8.216, 6.714, 5.796], [5.689, 2.265, 4.633], [2.935, 10.869, 9.481], [1.962, 1.071, 1.094]], "O": [[2.741, 6.892, 2.869], [0.158, 10.649, 3.382], [0.632, 7.005, 8.567], [2.727, 7.918, 7.009], [1.008, 9.788, 0.229], [9.623, 2.679, 9.181], [6.966, 2.497, 9.596], [0.368, 0.88, 9.914], [0.597, 9.401, 6.617], [1.223, 3.092, 8.535], [6.889, 0.462, 2.91], [8.157, 8.814, 7.571], [9.413, 8.374, 10.221], [4.423, 9.142, 2.901], [8.332, 4.065, 6.963], [7.205, 8.955, 4.051], [9.755, 5.829, 10.92], [1.21, 7.361, 5.047], [5.167, 5.343, 10.198], [6.54, 4.868, 1.371], [9.301, 4.487, 4.576], [0.239, 5.15, 6.273], [9.643, 8.58, 4.545], [4.15, 9.43, 0.465], [6.601, 9.322, 1.427], [7.66, 2.916, 2.901], [7.277, 6.947, 10.737], [4.063, 4.563, 4.934], [8.284, 6.76, 3.065], [3.652, 1.175, 3.124], [8.572, 1.782, 0.56], [10.822, 3.35, 1.773], [9.008, 9.812, 2.297], [3.22, 1.573, 5.768], [4.203, 2.686, 0.804], [6.608, 4.71, 5.089], [0.652, 2.982, 4.964], [8.508, 0.301, 9.276], [4.984, 10.678, 4.922], [8.41, 1.302, 4.917], [2.464, 3.433, 2.535], [4.869, 8.111, 5.314], [6.347, 0.618, 7.278], [10.671, 1.081, 7.414], [6.206, 6.944, 7.644], [1.646, 5.142, 0.754], [2.814, 5.594, 8.11], [5.2, 9.544, 9.005], [5.179, 7.072, 1.334]], "Si": [[1.254, 6.93, 3.441], [0.108, 1.953, 8.719], [7.248, 1.766, 3.943], [3.087, 2.061, 1.805], [1.132, 4.291, 2.05], [5.083, 8.681, 1.52], [7.763, 7.23, 7.443], [6.046, 6.03, 0.371], [8.396, 1.771, 9.943], [4.196, 9.291, 4.514], [10.954, 4.445, 4.84], [1.836, 8.667, 5.857], [10.318, 9.237, 3.175], [8.823, 6.861, 10.088], [4.346, 1.212, 4.643], [8.117, 4.942, 5.642], [1.743, 0.191, 10.623], [7.436, 9.913, 2.734], [3.748, 9.384, 9.764], [8.253, 7.682, 4.342], [2.266, 7.109, 8.394], [5.344, 3.703, 5.57]]}}, "structure_relaxed_by_dft": {"cubic_cell_side_angstrom": 10.944, "positions_angstrom": {"Ca": [[2.21, 9.911, 2.319], [2.42, 3.791, 6.528], [7.286, 9.422, 9.883], [3.126, 4.427, 10.071], [6.404, 2.544, 1.056], [10.45, 4.832, 8.458], [6.05, 9.455, 6.771], [10.416, 7.322, 6.541], [10.309, 9.887, 8.645], [4.436, 6.302, 6.522], [8.256, 1.676, 7.023], [10.464, 1.146, 1.565], [4.243, 5.26, 2.84], [6.637, 4.617, 8.532]], "La": [[0.785, 7.459, 0.16], [8.85, 4.74, 2.087], [4.793, 1.419, 8.348], [0.932, 0.698, 5.386]], "N": [[2.868, 7.906, 9.711], [8.684, 6.3, 8.485], [0.622, 5.283, 3.411], [2.581, 9.652, 4.76], [5.001, 3.602, 7.227], [0.409, 8.079, 2.531], [8.196, 6.698, 5.786], [5.678, 2.255, 4.649], [2.908, 10.86, 9.452], [1.953, 1.071, 1.103]], "O": [[2.765, 6.872, 2.875], [0.156, 10.639, 3.383], [0.617, 7.029, 8.548], [2.735, 7.926, 7.011], [0.992, 9.782, 0.233], [9.601, 2.689, 9.152], [6.948, 2.491, 9.588], [0.352, 0.898, 9.921], [0.588, 9.387, 6.598], [1.224, 3.086, 8.519], [6.872, 0.465, 2.903], [8.147, 8.796, 7.563], [9.401, 8.363, 10.207], [4.43, 9.131, 2.892], [8.31, 4.051, 6.946], [7.191, 8.942, 4.04], [9.742, 5.809, 10.899], [1.218, 7.333, 5.052], [5.149, 5.342, 10.154], [6.51, 4.859, 1.356], [9.281, 4.478, 4.553], [0.221, 5.147, 6.262], [9.629, 8.552, 4.537], [4.124, 9.446, 0.464], [6.594, 9.32, 1.402], [7.629, 2.925, 2.908], [7.263, 6.936, 10.706], [4.038, 4.552, 4.947], [8.245, 6.73, 3.053], [3.658, 1.167, 3.118], [8.572, 1.836, 0.572], [10.824, 3.332, 1.788], [8.999, 9.792, 2.289], [3.213, 1.563, 5.762], [4.203, 2.657, 0.769], [6.579, 4.709, 5.082], [0.65, 2.973, 4.957], [8.51, 0.305, 9.291], [4.984, 10.649, 4.924], [8.399, 1.292, 4.915], [2.497, 3.438, 2.525], [4.871, 8.071, 5.298], [6.35, 0.596, 7.284], [10.656, 1.069, 7.406], [6.191, 6.932, 7.641], [1.639, 5.135, 0.742], [2.779, 5.589, 8.099], [5.183, 9.537, 8.99], [5.163, 7.077, 1.308]], "Si": [[1.271, 6.916, 3.443], [0.102, 1.951, 8.708], [7.232, 1.765, 3.945], [3.095, 2.053, 1.796], [1.151, 4.285, 2.052], [5.072, 8.687, 1.5], [7.751, 7.21, 7.433], [6.025, 6.026, 0.35], [8.388, 1.784, 9.937], [4.198, 9.259, 4.505], [10.934, 4.438, 4.824], [1.837, 8.651, 5.848], [10.308, 9.219, 3.173], [8.813, 6.848, 10.066], [4.344, 1.198, 4.639], [8.098, 4.932, 5.622], [1.731, 0.201, 10.613], [7.425, 9.899, 2.722], [3.728, 9.378, 9.744], [8.23, 7.658, 4.33], [2.255, 7.113, 8.387], [5.326, 3.695, 5.576]]}}, "run_times": ["melt and quench on the learned potential PET-MAD-S 1.6 (with VASP's single points, to correct its pressure), 6 runs (99 to 103 atoms): 5,817 to 8,461 s each on 4 vCPUs (AMD EPYC).", "r²SCAN+rVV10 relaxation in VASP, 6 runs (99 to 103 atoms): 422 to 1,008 s each on 16 vCPUs (AMD EPYC, Intel Xeon).", "r²SCAN response to a field in VASP, 4 runs (99 to 103 atoms): 1,550 to 8,578 s each on 16 vCPUs (AMD EPYC).", "r²SCAN+rVV10 force constants in VASP, 4 runs (99 to 103 atoms): 623 to 861 s each on 16 vCPUs (AMD EPYC).", "r²SCAN+rVV10 elastic constants in VASP, 6 runs (99 to 103 atoms): 791 to 1,495 s each on 16 vCPUs (AMD EPYC).", "HSE06 levels in VASP, 4 runs (99 to 103 atoms): 143 to 233 s each on 16 vCPUs (AMD EPYC).", "r²SCAN optical spectrum in VASP, 4 runs (99 to 103 atoms): 677 to 1,154 s each on 16 vCPUs (AMD EPYC)."]}